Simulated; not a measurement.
{"formula": "VPt", "space_group": "Pmma", "property": "surface energy and work function", "of": {"face": "(1 0 1)", "termination": "V, with Pt at 1.14 Å beneath it as cut"}, "method": {"name": "r²SCAN on a slab", "program": "dft", "known_error": "In our r²SCAN tests on four faces of Fe and Ni, work functions were 0.25 to 1.0 eV too low, and Fe's mean surface energy matched measurement; other magnets' are untested."}, "notes": ["The slab was started in the crystal's magnetic order, and no other was tried at the face.", "The surface stress is rough: in our test on one face of a metal, it went from 0.8 to 1.9 N/m with the mesh and the thickness.", "The moments are sizes, for each element's outermost atoms, however deep those lie. Each is within a sphere whose radius is about 0.4 of its atom's shortest bond, so a change in that bond at the face changes the value by that alone.", "The cut breaks 45.4 V–Pt (2.70 to 2.76 Å), 5.7 Pt–Pt (2.79 Å) and 5.7 V–V (2.77 Å) bonds per nm², for the two new faces together.", "The slab is bare and stoichiometric. A learned potential (PET-OMat) chose its cut and starting positions, from which r²SCAN relaxed it. A reconstruction may have been missed, and no other thickness was tried.", "The values leave out spin–orbit coupling.", "The remaining notes are on the crystal's structure and ground state.", "r²SCAN can give a metal moments that are too large, or that the real one lacks, and can choose the wrong order."], "structure": {"cell": {"a": 4.455, "b": 2.699, "c": 4.77}, "sites": [["V", "2e", 0.25, 0, 0.1724], ["Pt", "2f", 0.25, 0.5, 0.6766]], "relaxed_in": "r²SCAN", "starting_structure": "a calculated one from the Materials Project", "slab": {"atoms": 32, "thickness_A": 13.0, "surface_cell": {"a": 5.4, "b": 7.06, "gamma": 67.5}}}, "values": {"surface_energy_J_per_m2": 2.76, "work_function_eV": 3.79, "tensile_surface_stress_averaged_over_directions_N_per_m": 0.3, "outer_atoms_move_out_from_slab_middle_A": {"V": -0.18}, "moment_within_spheres_of_topmost_atoms_μB": {"V": 1.99}, "their_moment_within_spheres_in_the_crystal_μB": {"V": 1.39}}, "ground_state": {"method": "r²SCAN", "program": "dft", "energy_above_hull_meV_per_atom": 0, "magnetic_order": "antiferromagnetic"}, "run_times": {"this_property": ["The learned potential PET-OMat, first guess at the structure, which DFT may not use (8 atoms): 10 s on 4 vCPUs (Intel Xeon).", "The learned potential PET-OMat, screening and relaxations of candidate slabs, 3 runs (at most 96 atoms): from 19 s (1 face) to 1.9 min (12 faces) on 16 vCPUs, summing to 2.8 min.", "r²SCAN relaxation in a fixed cell, 3 runs (spin-polarised, cell with vacuum, 4 steps): from 54 s (24 atoms, 49 k-points) to 2.5 min (32 atoms, 49 k-points) on 16 vCPUs (AMD EPYC), summing to 4.5 min.", "r²SCAN single point, 6 runs (spin-polarised): from 18 s (8 atoms, 1,815 k-points) to 6.0 min (32 atoms, 121 k-points, cell with vacuum) on 16 vCPUs, summing to 9.5 min.", "Together these used 4.5 vCPU-hours.", "These runs were for 3 cuts of its faces together."]}}